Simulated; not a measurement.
{"formula": "LaMg2Ag2In2", "space_group": "R-3m", "property": "orbital make-up of the electronic states", "method": {"name": "r²SCAN, with Löwdin's projections of the states", "program": "our DFT code", "known_error": "In our tests on 61 crystals, our DFT code and VASP agreed within 0.05 eV on a centre and 1 point on a share nine times in ten, but another choice of orbitals often changes a share by 10 to 60% of itself, and typically moves a centre by 0.1 eV, or by 0.3 for an early metal's d and 0.7 for a metal's p."}, "notes": ["Our DFT code projects the states on free atoms' orbitals, made orthogonal by Löwdin's method, and our own script averages over energy, so counts and shares are approximate.", "A shell's centre is the mean energy of the middle 80% of its filled states, over all its element's atoms, and its marks are the means around their 10% and 90% points. Its count includes its share of the bonds, so a formally empty shell has one too.", "Energies are from the Fermi level, and states are counted down to −12 eV, or −17 for La 5d, In 5s and In 5p. A shell may have gaps between its marks, so its centre is a mean and needn't be a level. Weight in a distant band can pull a mark far out, and the centre too.", "Densities of states are of both spins, and are converged to about 5%, except beside narrow peaks and in dips. Those at the Fermi level are averaged over about 0.1 eV, so beside a steep edge they take in its tail.", "The rest of the states lies in shells that aren't named, such as most elements' outer s, or in no orbital, as between the atoms. Most metals' empty p shells aren't projected on, so their neighbours' counts and shares take in part of that weight.", "The d shell of La is wide enough to take in part of the neighbours' states, so its weight in the filled states and at the Fermi level can be too high.", "The f shell of La is empty in the free atom, so its count is mixed in from other states, and its weight in the filled states and at the Fermi level depends much on the projection.", "These states are calculated without spin–orbit coupling, which would split In 5p."], "values": {"filled_shells": {"La 5d": {"electrons_per_atom": 2.1, "centre_eV": -1.69, "lower_mark_eV": -5.6, "upper_mark_eV": -0.2}, "La 4f": {"electrons_per_atom": 0.1, "centre_eV": -0.98, "lower_mark_eV": -3.8, "upper_mark_eV": -0.1}, "Ag 4d": {"electrons_per_atom": 9.8, "centre_eV": -5.1, "lower_mark_eV": -5.6, "upper_mark_eV": -4.4}, "In 5s": {"electrons_per_atom": 1.4, "centre_eV": -5.58, "lower_mark_eV": -7.3, "upper_mark_eV": -2.3}, "In 5p": {"electrons_per_atom": 2.9, "centre_eV": -1.87, "lower_mark_eV": -5.1, "upper_mark_eV": -0.3}}, "states_at_the_fermi_level_per_eV_per_atom": 0.49, "mean_states_per_eV_per_atom_in_ranges_from_the_fermi_level": {"−1.5 to 0 eV": 0.52, "−0.3 to 0 eV": 0.47, "0 to 0.3 eV": 0.46, "0 to 1.5 eV": 0.33}, "shares_at_the_fermi_level_percent": {"In 5p": 45, "La 5d": 30, "Ag 4d": 3, "La 4f": 3, "In 5s": 1, "the rest": 18}, "states_at_the_fermi_level_per_eV_per_atom_of_its_element": {"La 5d": 1.01, "La 4f": 0.11, "Ag 4d": 0.056, "In 5s": 0.023, "In 5p": 0.77}}, "structure": {"cell": {"a": 4.694, "c": 25.881}, "sites": [["La", "3a", 0, 0, 0], ["Mg", "6c", 0, 0, 0.1384], ["Ag", "6c", 0, 0, 0.4402], ["In", "6c", 0, 0, 0.2572]], "relaxed_in": "r²SCAN", "starting_structure": "a calculated one from the Alexandria database"}, "ground_state": {"method": "r²SCAN", "program": "our DFT code", "energy_above_hull_meV_per_atom": 72, "magnetic_order": "none"}, "notes_on_the_results": {"notes": ["Within 1.5 eV of the Fermi level the density of states, per eV and atom and averaged over about 0.1 eV, is highest (0.64) at −0.70 eV. It stays above half of that from −2.18 to +0.42 eV, which reaches beyond those 1.5 eV. Within 1.5 eV of the Fermi level it is lowest (0.17) at +1.20 eV."]}, "run_times": {"this_property": ["Our DFT code, r²SCAN single point with density of states (7 atoms, 9×9×9 k-mesh, 16×16×16 k-mesh for the density of states): 42 s on 16 vCPUs (Intel Xeon)."]}}